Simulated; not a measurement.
{"formula": "ScNiPdSi3", "space_group": "I4/mmm", "property": "optical response and colour of a metal", "method": {"name": "r²SCAN", "program": "dft", "known_error": "In our tests on 21 metals, its reflectance near 633 nm missed the measured one by 4 percentage points in the median, but by 19 to 28 in copper, TiN and AuAl₂, and in an earlier test by 38 in VN."}, "notes": ["The spectrum is that of independent particles, without local fields or spin–orbit coupling. The free electrons' damping isn't calculated, but taken as 0.1 eV. The transitions between bands are smeared by 0.1 eV, and their lifetimes, which would smooth peaks and dips, are left out.", "A reflectance is a flat surface's at normal incidence, and the colour is that of its mirror reflection in daylight. They and ε are means over polarisations. The film is free-standing and has that mean ε, and the sunlight is AM1.5G. The sphere is far smaller than the wavelength, and a value for a range is a mean over photon energy. The dip is the lowest clear local minimum from 390 to 750 nm, and its place is only rough.", "The lowest plasmon is taken as the first energy at which ε₁ rises through zero with an ε₂ under 2, or under 5 if that zero is sharp. The strongest peak of energy loss can lie far higher. Over 8 eV ε₁ often grazes zero, so the plasmon can be many eV wide, and another zero could have counted. Its energy hasn't been tested against measurement."], "values": {"unscreened_plasma_energy_of_free_electrons_eV": 3.53, "least_unscreened_plasma_energy_over_polarisations_eV": 1.88, "polarisation_of_plasmon_and_onset": "across c", "lowest_plasmon_eV": 18.3, "interband_onset_eV": null, "reflectance_percent": {"450 nm": 45, "550 nm": 50, "633 nm": 51, "650 nm": 50}, "permittivity_at_633_nm": {"ε1": 3.7, "ε2": 20}, "dip_in_reflectance": {"wavelength_nm": 470, "reflectance_percent": 45}, "interband_ε2": {"0.5 eV": 73, "0.75 eV": 33, "1 eV": 20, "1.25 eV": 22, "1.5 eV": 22, "2 eV": 20, "3 eV": 16, "5 eV": 9.5}, "colour_CIELAB": {"L*": 76, "a*": 0, "b*": 5, "C*": 5}, "sunlight_absorbed_by_an_opaque_piece_percent": 46, "daylight_through_a_10_nm_film_percent": 25, "width_of_hyperbolic_range_eV": 0.0, "absorption_of_a_small_sphere_in_water_um2_per_um3": {"400 to 700 nm": 14, "700 to 1350 nm": 6.0}, "mean_interband_ε2_from_800_to_2500_nm": 29}, "structure": {"cell": {"a": 3.853, "c": 24.167}, "sites": [["Sc", "4e", 0, 0, 0.1442], ["Ni", "4e", 0, 0, 0.4042], ["Pd", "4d", 0, 0.5, 0.25], ["Si", "4e", 0, 0, 0.3131], ["Si", "8g", 0, 0.5, 0.0488]], "relaxed_in": "r²SCAN", "starting_structure": "a calculated one, made by putting other elements into a structure from the Materials Project or the Crystallography Open Database and relaxing it with the learned potential PET-OMat"}, "ground_state": {"method": "r²SCAN", "program": "dft", "energy_above_hull_meV_per_atom": 3, "magnetic_order": "none"}, "notes_on_the_results": {"notes": ["The free electrons' plasma energy is 3.53 eV (4.1 across c and 1.9 along c). The plasmon is given for light polarised across c, where the crystal conducts best. That polarisation's ε₁ first rises through zero at 1.19 eV, but with an ε₂ of 18 that is too damped to count as a plasmon. The lowest zero that is sharp, or has little loss, is the plasmon at 18.30 eV.", "For light polarised across c, the ε₂ of the transitions between bands is already over 1 at 0.3 eV, the lowest energy that is looked at, so no onset is given. A clear window, in which it stays under 1 just above the plasmon, is looked for only where the plasmon lies under 5 eV.", "At 633 nm, depending on the polarisation, it reflects 54% across c and 45% along c, a contrast of 9 points.", "The absorption of a small sphere of it in water has no strong, clear peak between 0.5 and 5 eV, but rises to 53 μm² per μm³ by 5 eV. The sphere's plasmon needs ε₁ near −3.5 and a small ε₂.", "From 3.19 eV to 4.16 eV, ε₁ is negative for one polarisation and positive for another, and that is the widest of several such stretches. But to count as hyperbolic it has to be larger in size than ε₂ in both, and no such range is 0.05 eV wide. Within that stretch it comes nearest at 3.76 eV, where ε is −1.6 + 12i across c and 2.5 + 13i along c."]}, "run_times": {"this_property": ["r²SCAN single point with independent-particle optics (12 atoms, 324 k-points, 162-point k-mesh for the optics, 145 bands, k·p interpolation between the k-points): 97 s on 4 vCPUs (AMD EPYC)."]}}